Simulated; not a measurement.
{"material": "amorphous SiO₂/largely crystalline HfO₂ with an oxide layer of U", "family": "dipole layers between amorphous silica and largely crystalline hafnia", "design": {"dopant": "U", "codopant": null, "share": 50}, "added_cations_1e14_per_cm2": {"U": 7.26}, "method": "Learned potentials made this structure. NEP89 quenched the two films, and PET-MAD relaxed them, and then, with every mass set to 25 u, melted the middle of the stack at 5000 K, held it at 3200 K for 4.5 ps, cooled it to 1400 K in 9 ps and then to 100 K, and relaxed it. r²SCAN at 500 eV (PAW, Γ point, dipole correction) then relaxed it for up to 12 steps, towards 0.12 eV/Å. Atoms tagged 0 stayed where the potentials put them, and those tagged 2 moved as one body. The undoped stacks' and crystalline oxides' values were calculated beforehand in the DFT code, with the same PAW files. A threshold shift is the vacuum step of a blank, which is the same stack with a layer of HfO₂, less this stack's.", "check_against_measurements": "This method missed its check: for six elements, differences between mean shifts were 0.32 V off, where 0.25 was allowed and predicting no change gives 0.44. That supports a large change's direction, and not its size. The other quantities are unchecked. No measured shift was compared for U.", "limits": "There is no silicon channel, gate metal or fixed charge, and the layer was put at the interface by hand. The potentials have no explicit long-range electrostatics. PET-MAD's energies favour large dipoles more than r²SCAN's do, so it probably exaggerates differences between layers. The slab's free faces can set its gap. The melt's height is fixed by an assumed volume for each oxide, which the added thickness mostly repeats.", "note": "This is one small glass. Its step scatters from glass to glass by 0.6 to 1.2 V, depending on the layer, so only the mean of many is a prediction. A state's shares are as the DFT code divides it among the atoms, and another division would give other shares.", "zero_of_the_shifts": "The blank only adds HfO₂ to HfO₂, which should shift nothing, yet its vacuum step lies 0.26 ± 0.05 V from that of the stack with no layer, for an unknown cause. So the zero of these shifts is unsure by about that much, and those from the blank were mostly more negative than the measured ones.", "threshold_shift_of_all_cells_V": {"mean": -0.264, "standard_error": 0.067, "cells": 119, "mean_from_the_stack_with_no_layer": -0.005}, "r2SCAN": {"vacuum_step_hafnia_less_silica_eV": -2.762, "slab_gap_eV": 1.303, "highest_filled_state_shares": {"Si": 0.02, "O": 0.68, "Hf": 0.0, "U": 0.3}, "lowest_empty_state_shares": {"Si": 0.0, "O": 0.1, "Hf": 0.0, "U": 0.89}, "threshold_shift_V": 0.457, "largest_force_left_eV_per_angstrom": 0.093, "dopants": {"U": {"effective_coordination_number": 4.18, "oxygen_bond_angstrom": 1.972, "share_of_its_oxygens_on_Si": 0.3, "share_of_its_oxygens_on_Hf": 0.2}}, "Si_O_Si_bridges": 42, "oxygens_on_one_Si": 12, "O_O_bonds": 0}, "structure_from_the_learned_potentials": {"cell_angstrom": [10.5, 10.5, 31.0], "elements": "Si O Si Si Si O O Si O O Si O O O O O Si O Si O O O O Si O Si Si O O O O Si O O O Si Si Si O O O Si Si Si Si O Si O O O O O O Si O O Si O O O O O O O O O Si O O Si O O Hf Hf O O O O Hf O Hf O O O O O O O Hf O O O O Hf Hf O O O Hf Hf O O Hf Hf O O O Hf O O O O O O O Hf Hf O Hf O O O O O O O O Hf O Hf O Hf Hf O O Hf O Hf O Hf O Hf Hf O O O O O O O O O O U O U U U O U U U O O O U O O O O O O O O O O", "tags": "00010100000110000111010101100011010000111011011010101100001101001110101121222121112211121121222212212221221122112221221111221112121121122122111111111111111111111111111111111111", "positions_angstrom": [[4.517, 4.554, 6.349], [3.075, 4.313, 7.043], [4.161, 9.939, 6.367], [5.649, 0.308, 11.381], [8.043, 7.101, 6.432], [1.129, 10.202, 15.948], [4.951, 3.144, 5.693], [3.866, 0.668, 8.847], [1.1, 3.578, 8.71], [8.564, 9.489, 8.798], [5.426, 1.963, 6.71], [9.766, 10.469, 10.999], [9.077, 9.966, 15.789], [9.339, 2.092, 8.438], [1.422, 2.11, 6.602], [8.844, 5.83, 5.836], [1.598, 0.598, 7.183], [1.524, 4.908, 20.592], [10.454, 9.592, 15.021], [4.536, 0.759, 10.287], [9.036, 8.365, 6.494], [4.212, 5.617, 12.185], [6.899, 2.22, 7.276], [6.764, 3.018, 12.637], [2.257, 0.732, 8.661], [5.638, 5.61, 11.39], [8.492, 9.611, 10.43], [7.51, 6.721, 7.93], [4.508, 1.939, 8.064], [8.569, 0.456, 6.541], [8.608, 5.566, 11.186], [8.162, 6.892, 12.01], [5.689, 4.797, 7.456], [10.157, 9.253, 18.053], [2.621, 10.382, 6.147], [6.006, 6.187, 8.229], [9.541, 4.578, 6.551], [8.461, 1.982, 7.056], [3.044, 7.851, 12.309], [5.664, 6.001, 9.808], [1.928, 10.1, 11.786], [9.264, 9.726, 7.331], [8.759, 9.329, 17.257], [3.157, 9.436, 12.618], [1.624, 3.633, 7.156], [0.731, 1.804, 12.332], [0.445, 0.253, 12.123], [5.227, 0.574, 5.895], [6.551, 6.719, 12.172], [0.638, 4.596, 6.292], [4.694, 9.856, 12.283], [5.017, 7.252, 7.508], [5.331, 3.175, 20.046], [3.466, 6.616, 13.233], [9.304, 4.631, 8.185], [4.519, 5.859, 5.358], [5.155, 7.275, 5.881], [0.322, 10.137, 7.375], [6.426, 3.163, 14.232], [2.926, 9.561, 14.218], [6.736, 7.377, 5.497], [7.041, 3.878, 18.212], [4.384, 8.617, 5.46], [4.37, 9.854, 8.006], [8.604, 8.167, 11.158], [6.137, 4.092, 11.603], [9.345, 4.283, 11.837], [8.979, 3.137, 6.034], [7.197, 5.531, 15.382], [10.008, 3.449, 9.07], [5.316, 6.596, 17.01], [8.358, 3.29, 12.641], [3.621, 2.961, 24.121], [2.039, 6.606, 21.465], [8.864, 1.55, 23.636], [3.623, 1.589, 25.596], [1.873, 4.079, 23.819], [0.214, 7.924, 15.049], [0.122, 2.964, 24.117], [7.175, 2.861, 21.985], [5.374, 1.599, 21.436], [8.579, 7.92, 19.916], [5.369, 1.55, 23.635], [3.618, 6.848, 25.567], [1.787, 3.197, 14.488], [1.454, 10.191, 20.651], [8.187, 2.165, 19.757], [1.876, 9.336, 23.807], [7.184, 9.49, 20.251], [5.691, 2.232, 16.768], [7.121, 4.409, 25.64], [7.723, 10.225, 18.194], [3.618, 4.406, 25.642], [0.124, 8.219, 24.088], [5.369, 5.557, 25.205], [8.87, 4.076, 23.825], [2.371, 2.327, 19.761], [3.627, 9.645, 25.626], [8.874, 0.294, 25.213], [6.863, 1.622, 18.23], [5.369, 4.077, 23.83], [0.123, 4.409, 25.634], [7.124, 8.215, 24.092], [5.328, 7.002, 21.517], [0.12, 6.849, 25.559], [5.367, 6.804, 23.613], [3.603, 2.823, 22.006], [0.109, 8.802, 19.886], [5.378, 9.333, 23.81], [1.873, 6.808, 23.609], [3.109, 1.435, 16.255], [2.228, 5.859, 13.957], [7.118, 1.591, 25.597], [0.125, 9.646, 25.626], [0.123, 1.59, 25.587], [8.811, 1.422, 21.535], [3.625, 8.216, 24.089], [7.118, 6.849, 25.568], [8.677, 6.668, 21.416], [3.578, 8.048, 22.008], [7.007, 0.294, 21.777], [9.169, 5.202, 17.105], [8.865, 6.805, 23.61], [7.128, 9.646, 25.631], [3.8, 0.318, 21.49], [0.173, 3.185, 18.344], [9.579, 4.213, 14.846], [1.873, 5.557, 25.198], [2.368, 3.851, 11.029], [7.118, 2.963, 24.122], [0.113, 2.308, 21.923], [7.303, 4.002, 20.174], [8.871, 5.557, 25.2], [4.102, 4.314, 15.714], [7.136, 8.075, 21.986], [5.376, 0.295, 25.214], [1.877, 1.552, 23.634], [3.374, 3.971, 19.987], [8.873, 9.334, 23.808], [1.876, 0.295, 25.212], [7.955, 7.955, 16.972], [1.964, 1.475, 21.45], [3.44, 9.387, 20.124], [3.121, 10.04, 18.313], [5.786, 0.565, 19.612], [6.314, 1.551, 12.171], [5.011, 0.496, 14.744], [8.907, 6.777, 13.461], [9.846, 3.392, 10.616], [2.093, 7.868, 19.932], [9.103, 4.99, 20.349], [4.388, 6.962, 14.549], [0.196, 6.742, 18.884], [3.127, 9.871, 16.277], [0.117, 4.815, 12.669], [0.235, 4.938, 18.567], [2.0, 3.511, 12.729], [4.537, 2.252, 15.02], [2.678, 7.636, 16.77], [7.768, 3.903, 16.132], [6.249, 7.653, 15.702], [10.3, 5.968, 14.816], [2.928, 4.932, 18.272], [1.109, 5.439, 16.352], [5.353, 8.406, 20.052], [3.254, 5.89, 16.371], [6.966, 10.107, 10.734], [0.098, 7.546, 21.764], [4.996, 9.229, 16.552], [6.906, 8.61, 14.352], [8.335, 2.203, 16.698], [6.803, 5.666, 21.213], [10.397, 10.043, 13.493], [9.246, 10.188, 20.694], [3.911, 5.646, 21.13], [3.91, 2.527, 13.124]]}, "structure_after_r2SCAN": {"cell_angstrom": [10.5, 10.5, 31.0], "elements": "Si O Si Si Si O O Si O O Si O O O O O Si O Si O O O O Si O Si Si O O O O Si O O O Si Si Si O O O Si Si Si Si O Si O O O O O O Si O O Si O O O O O O O O O Si O O Si O O Hf Hf O O O O Hf O Hf O O O O O O O Hf O O O O Hf Hf O O O Hf Hf O O Hf Hf O O O Hf O O O O O O O Hf Hf O Hf O O O O O O O O Hf O Hf O Hf Hf O O Hf O Hf O Hf O Hf Hf O O O O O O O O O O U O U U U O U U U O O O U O O O O O O O O O O", "tags": "00010100000110000111010101100011010000111011011010101100001101001110101121222121112211121121222212212221221122112221221111221112121121122122111111111111111111111111111111111111", "positions_angstrom": [[4.517, 4.554, 6.349], [3.075, 4.313, 7.043], [4.161, 9.939, 6.367], [5.608, 0.344, 11.404], [8.043, 7.101, 6.432], [1.005, 10.32, 15.961], [4.951, 3.144, 5.693], [3.866, 0.668, 8.847], [1.1, 3.578, 8.71], [8.564, 9.489, 8.798], [5.426, 1.963, 6.71], [9.695, 10.527, 11.027], [8.932, 10.222, 15.793], [9.339, 2.092, 8.438], [1.422, 2.11, 6.602], [8.844, 5.83, 5.836], [1.598, 0.598, 7.183], [1.26, 5.411, 20.558], [10.297, 9.707, 15.069], [4.502, 0.757, 10.299], [9.036, 8.365, 6.494], [4.111, 5.707, 12.212], [6.899, 2.22, 7.276], [6.659, 3.07, 12.646], [2.257, 0.732, 8.661], [5.542, 5.67, 11.394], [8.449, 9.647, 10.424], [7.51, 6.721, 7.93], [4.508, 1.939, 8.064], [8.569, 0.456, 6.541], [8.522, 5.601, 11.184], [8.083, 6.933, 11.993], [5.689, 4.797, 7.456], [9.897, 9.746, 18.139], [2.621, 10.382, 6.147], [6.006, 6.187, 8.229], [9.541, 4.578, 6.551], [8.461, 1.982, 7.056], [2.989, 7.97, 12.254], [5.614, 6.028, 9.81], [1.851, 10.226, 11.804], [9.264, 9.726, 7.331], [8.527, 9.729, 17.295], [3.077, 9.546, 12.625], [1.624, 3.633, 7.156], [0.612, 1.878, 12.439], [0.351, 0.325, 12.162], [5.227, 0.574, 5.895], [6.47, 6.782, 12.162], [0.638, 4.596, 6.292], [4.634, 9.964, 12.367], [5.017, 7.252, 7.508], [5.099, 3.635, 20.072], [3.378, 6.761, 13.223], [9.304, 4.631, 8.185], [4.519, 5.859, 5.358], [5.155, 7.275, 5.881], [0.322, 10.137, 7.375], [6.29, 3.25, 14.237], [2.775, 9.609, 14.219], [6.736, 7.377, 5.497], [6.933, 4.302, 18.205], [4.384, 8.617, 5.46], [4.37, 9.854, 8.006], [8.561, 8.204, 11.162], [6.007, 4.147, 11.635], [9.26, 4.318, 11.83], [8.979, 3.137, 6.034], [6.925, 5.687, 15.26], [10.008, 3.449, 9.07], [5.179, 6.798, 17.028], [8.252, 3.341, 12.617], [3.353, 3.423, 24.182], [1.778, 7.062, 21.518], [8.596, 2.013, 23.697], [3.355, 2.051, 25.656], [1.606, 4.541, 23.88], [-0.066, 8.042, 15.194], [-0.146, 3.427, 24.177], [6.923, 3.334, 22.037], [5.126, 2.061, 21.486], [8.322, 8.371, 19.971], [5.102, 2.013, 23.696], [3.351, 7.311, 25.627], [1.824, 3.404, 14.515], [1.211, 10.665, 20.667], [7.937, 2.602, 19.833], [1.608, 9.798, 23.868], [6.922, 9.934, 20.316], [5.557, 2.627, 16.778], [6.854, 4.872, 25.701], [7.486, 10.65, 18.217], [3.35, 4.869, 25.702], [-0.143, 8.681, 24.148], [5.102, 6.019, 25.266], [8.602, 4.538, 23.885], [2.074, 2.813, 19.825], [3.36, 10.107, 25.686], [8.606, 0.757, 25.274], [6.661, 2.027, 18.296], [5.102, 4.539, 23.89], [-0.144, 4.872, 25.695], [6.856, 8.678, 24.152], [5.069, 7.444, 21.586], [-0.147, 7.311, 25.62], [5.099, 7.266, 23.674], [3.347, 3.285, 22.058], [-0.145, 9.272, 19.946], [5.111, 9.796, 23.871], [1.606, 7.271, 23.67], [2.924, 1.689, 16.324], [2.102, 6.081, 13.978], [6.851, 2.053, 25.658], [-0.142, 10.109, 25.686], [-0.144, 2.052, 25.647], [8.552, 1.866, 21.605], [3.358, 8.679, 24.15], [6.851, 7.312, 25.629], [8.409, 7.127, 21.458], [3.315, 8.503, 22.068], [6.742, 0.747, 21.848], [9.028, 5.732, 16.804], [8.598, 7.268, 23.671], [6.86, 10.108, 25.692], [3.548, 0.791, 21.51], [-0.195, 3.694, 18.373], [9.38, 4.28, 14.852], [1.605, 6.019, 25.259], [2.288, 3.816, 10.997], [6.851, 3.425, 24.183], [-0.151, 2.761, 21.994], [7.065, 4.457, 20.189], [8.603, 6.019, 25.261], [3.988, 4.607, 15.778], [6.875, 8.526, 22.048], [5.109, 0.757, 25.275], [1.61, 2.015, 23.695], [3.129, 4.426, 20.052], [8.606, 9.796, 23.869], [1.609, 0.757, 25.272], [7.702, 8.353, 17.1], [1.705, 1.932, 21.496], [3.186, 9.826, 20.166], [3.004, 10.336, 18.312], [5.563, 1.011, 19.677], [6.257, 1.595, 12.183], [4.668, 0.687, 14.925], [8.804, 6.831, 13.469], [9.826, 3.449, 10.624], [1.824, 8.315, 19.994], [8.848, 5.487, 20.332], [4.306, 7.144, 14.531], [-0.067, 7.232, 18.818], [3.031, 10.116, 16.248], [0.003, 4.879, 12.709], [-0.046, 5.437, 18.542], [1.923, 3.584, 12.704], [4.303, 2.532, 15.075], [2.486, 7.862, 16.782], [7.587, 4.156, 16.092], [6.127, 7.85, 15.738], [10.195, 6.051, 14.807], [2.8, 5.318, 18.3], [0.977, 5.577, 16.367], [5.103, 8.854, 20.137], [3.106, 6.158, 16.366], [6.92, 10.133, 10.753], [-0.168, 7.989, 21.808], [4.852, 9.378, 16.612], [6.837, 8.802, 14.417], [8.175, 2.521, 16.77], [6.54, 6.12, 21.226], [10.311, 10.082, 13.517], [8.987, 10.628, 20.789], [3.642, 6.094, 21.208], [3.833, 2.595, 13.128]]}, "run_times": ["melt and quench of 2 cells with the learned potential PET-MAD, 64 runs (176 atoms): 2,322 to 5,152 s each on 4 vCPUs (AMD EPYC, Intel Xeon).", "r²SCAN relaxation, 127 runs (176 atoms): 468 to 9,899 s each on 16 vCPUs (AMD EPYC, Intel Xeon).", "HSE06 single point, 4 runs (176 atoms): 691 to 1,403 s each on 16 vCPUs (AMD EPYC, Intel Xeon)."]}